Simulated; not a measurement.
{"formula": "AgZn(SeO4)2", "space_group": "C2/m", "property": "orbital make-up of the electronic states", "method": {"name": "r²SCAN, with Löwdin's projections of the states", "program": "our DFT code", "known_error": "In our tests on 61 crystals, our DFT code and VASP agreed within 0.05 eV on a centre and 1 point on a share nine times in ten, but another choice of orbitals often changes a share by 10 to 60% of itself, and typically moves a centre by 0.1 eV, or by 0.3 for an early metal's d and 0.7 for a metal's p."}, "notes": ["Our DFT code projects the states on free atoms' orbitals, made orthogonal by Löwdin's method, and our own script averages over energy, so counts and shares are approximate.", "A shell's centre is the mean energy of the middle 80% of its filled states, over all its element's atoms, and its marks are the means around their 10% and 90% points. Its count includes its share of the bonds, so a formally empty shell has one too.", "What a shell has below the lowest energy that is counted, as in the 2s bands of N, O and F, is left out, so its count can be short.", "In our tests against measurement (in arXiv:1505.05245 and arXiv:2007.11150), r²SCAN put the d states of Zn and Cd 1.6 to 3.2 eV too high.", "Energies are from the valence-band top, and states are counted down to −12 eV, or −17 for Zn 3d. A shell may have gaps between its marks, so its centre is a mean and needn't be a level. Weight in a distant band can pull a mark far out, and the centre too.", "The shares of the highest filled and the lowest empty state are means over any states that are degenerate with them. Those within 0.3 eV can differ, since a flatter band nearby can outweigh that state.", "The rest of the states lies in shells that aren't named, such as most elements' outer s, or in no orbital, as between the atoms. Most metals' empty p shells aren't projected on, so their neighbours' counts and shares take in part of that weight.", "These states are calculated without spin–orbit coupling, which would split Se 4p.", "The remaining notes are on the crystal's structure and ground state.", "r²SCAN can choose the wrong magnetic order, or give one to a crystal that really has none."], "caution": "The crystal's structure or ground state is in some doubt; see the notes after the results.", "structure": {"cell": {"a": 8.257, "b": 5.569, "c": 6.933, "beta": 92.29}, "sites": [["Ag", "2a", 0, 0, 0], ["Zn", "2c", 0, 0, 0.5], ["Se", "4i", 0.3505, 0, 0.2685], ["O", "4i", 0.2379, 0, 0.4558], ["O", "4i", 0.2524, 0, 0.0556], ["O", "8j", 0.0315, 0.2582, 0.7251]], "relaxed_in": "r²SCAN", "starting_structure": "a calculated one, made by putting other elements into a structure from the Materials Project or the Crystallography Open Database and relaxing it with the learned potential PET-OMat"}, "values": {"filled_shells": {"Ag 4d": {"electrons_per_atom": 9.4, "centre_eV": -2.66, "lower_mark_eV": -4.7, "upper_mark_eV": -0.8}, "Zn 3d": {"electrons_per_atom": 9.9, "centre_eV": -4.36, "lower_mark_eV": -5.6, "upper_mark_eV": -2.4}, "Se 4p": {"electrons_per_atom": 1.4, "centre_eV": -6.09, "lower_mark_eV": -7.1, "upper_mark_eV": -3.0}, "O 2p": {"electrons_per_atom": 4.9, "centre_eV": -3.1, "lower_mark_eV": -7.0, "upper_mark_eV": -0.9}}, "shares_within_0.3_eV_of_the_valence_band_top_percent": {"O 2p": 64, "Ag 4d": 31, "Zn 3d": 2, "the rest": 2}, "shares_within_0.3_eV_of_the_conduction_band_bottom_percent": {"Ag 4d": 47, "O 2p": 44, "Se 4p": 1, "Zn 3d": 1, "the rest": 6}, "shares_of_the_highest_filled_state_percent": {"O 2p": 69, "Ag 4d": 27, "Zn 3d": 3, "the rest": 1}, "shares_of_the_lowest_empty_state_percent": {"Ag 4d": 51, "O 2p": 40, "Se 4p": 2, "the rest": 7}}, "ground_state": {"method": "r²SCAN", "program": "our DFT code", "energy_above_hull_meV_per_atom": 17, "magnetic_order": "antiferromagnetic"}, "notes_on_the_results": {"notes": ["The remaining notes are on the crystal's structure and ground state.", "Without a U, the gap in r²SCAN of a compound with moments on an open d shell can be several times too narrow."]}, "run_times": {"this_property": ["Our DFT code, r²SCAN single point with density of states (24 atoms, 120 k-points, 528-point k-mesh for the density of states, spin-polarised): 92 s on 16 vCPUs (AMD EPYC)."]}}